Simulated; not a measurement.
{"formula": "La2Ag6Al3", "space_group": "P-62m", "property": "relaxed structure and formation energy", "method": {"name": "r²SCAN", "program": "dft", "known_error": "On alloys and other crystals with few anions or none in our tests, it missed measured formation enthalpies by 0.05 eV per atom and volumes by 1.5% on average. Its competing phases and elements may have used any of our builds. Put on one zero, their energies agreed within 0.13 meV per atom in nine of ten, but about one magnetic run in fifty ended in another state."}, "notes": ["A learned potential took the relaxation's first steps, and DFT finished it. No distortion of lower symmetry was looked for, except any that an order of spins or orbitals brings, so the crystal may be unstable against one.", "The hull is built from a list of measured and predicted phases of these elements, in the same method. Most of those were relaxed by a learned potential and then loosely by DFT, which in a few left the potential's cell as it was.", "In our tests the cohesive energies of 22 transition metals missed by 0.4 eV per atom on average, and a compound carries its elements' errors in proportion.", "The states at the Fermi level are averaged over about 0.1 eV.", "A label such as Ag1 counts that element's sites, in the structure's order.", "The formation energy is relative to double hcp La, fcc Ag and fcc Al.", "Our list of phases has no other structure of this formula, so none was compared."], "values": {"formation_energy_eV_per_atom": -0.248, "energy_above_hull_meV_per_atom": 96, "cohesive_energy_eV_per_atom": 3.51, "band_gap_eV": 0.0, "states_at_fermi_level_per_eV_per_atom": 0.42, "unenhanced_sommerfeld_coefficient_mJ_per_K2_per_mol_of_atoms": 0.99, "density_g_per_cm3": 7.0, "volume_Å3_per_atom": 21.69, "magnetic_order": "none", "dimensions_of_bonding": 3, "is_polar": false, "nearest_neighbours_Å": {"Ag–Al": 2.61, "La–Ag": 3.25}, "neighbours": {"La": "9 Ag (3 at 3.25 and 6 at 3.57 Å) and 6 Al at 3.33 Å", "Ag1": "2 Al at 2.61 Å, 6 Ag (2 at 2.77 and 4 at 3.03 Å) and 2 La at 3.25 Å", "Ag2": "3 Al (1 at 2.61 and 2 at 2.68 Å), 4 Ag at 3.03 Å and 4 La at 3.57 Å", "Al": "5 Ag (3 at 2.61 and 2 at 2.68 Å) and 4 La at 3.33 Å"}, "lowest_mixture_of_other_formulas": [{"formula": "La2Ag5Al5", "space_group": "Pmmm", "share_of_atoms": 0.517, "formation_energy_eV_per_atom": -0.394, "structure_is_from": "Alexandria"}, {"formula": "La14Ag51", "space_group": "P-6", "share_of_atoms": 0.311, "formation_energy_eV_per_atom": -0.253, "structure_is_from": "the Materials Project"}, {"formula": "LaAg3Al2", "space_group": "Cmmm", "share_of_atoms": 0.172, "formation_energy_eV_per_atom": -0.359, "structure_is_from": "the Materials Project"}], "energy_above_that_mixture_meV_per_atom": 96}, "structure": {"cell": {"a": 7.845, "c": 4.477}, "sites": [["La", "2c", "1/3", "2/3", 0], ["Ag", "3f", 0.2035, 0, 0], ["Ag", "3g", 0.7063, 0, 0.5], ["Al", "3g", 0.3742, 0, 0.5]], "relaxed_in": "r²SCAN", "before_relaxation": {"source": "a calculated one from the Alexandria database", "space_group": "P-62m", "cell": {"a": 7.882, "c": 4.503}, "sites": [["La", "2c", "1/3", "2/3", 0], ["Ag", "3f", 0.2058, 0, 0], ["Ag", "3g", 0.7077, 0, 0.5], ["Al", "3g", 0.3776, 0, 0.5]]}}, "notes_on_the_results": {"notes": ["No lower state came from starting with parallel or opposed spins."]}, "run_times": {"relaxation_and_ground_state": ["The learned potential PET-MAD, first guess at the structure, which DFT may not use (11 atoms): 11 s on 4 vCPUs (Intel Xeon).", "r²SCAN single point, 8 runs (11 atoms): from 8 s (200 k-points, light settings) to 17 s (200 k-points, spin-polarised, light settings) on 4 vCPUs (AMD EPYC), summing to 1.8 min.", "r²SCAN single point, 3 runs (22 atoms, spin-polarised, light settings): from 20 s (100 k-points) to 45 s (144 k-points) on 16 vCPUs (AMD EPYC), summing to 85 s.", "r²SCAN relaxation (11 atoms, 225 k-points, 5 steps): 11 s on 16 vCPUs (AMD EPYC).", "r²SCAN single point with band energies (11 atoms, 225 k-points, bands at 116 k-points): 13 s on 16 vCPUs (AMD EPYC).", "Together these used 37 vCPU-minutes."]}}